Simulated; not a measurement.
{"formula": "Cs5AsS4Br2", "space_group": "Amm2", "property": "relaxed structure and formation energy", "method": {"name": "r²SCAN+rVV10", "program": "dft"}, "notes": ["A learned potential took the relaxation's first steps, and DFT finished it. No distortion of lower symmetry was looked for, except any that an order of spins or orbitals brings, so the crystal may be unstable against one.", "The hull is built from a list of measured and predicted phases of these elements, in the same method. Most of those were relaxed by a learned potential and then loosely by DFT, which in a few left the potential's cell as it was.", "A label such as Cs1 counts that element's sites, in the structure's order.", "Our list of phases has no other structure of this formula, so none was compared.", "The gap in r²SCAN+rVV10 is typically 20 to 30% too narrow, by our tests."], "structure": {"cell": {"a": 10.406, "b": 11.367, "c": 8.25}, "sites": [["Cs", "2a", 0, 0, 0], ["Cs", "8f", 0.2721, 0.1859, 0.4753], ["As", "2b", 0.5, 0, 0.9475], ["S", "4c", 0.3284, 0, 0.0994], ["S", "4e", 0.5, 0.1523, 0.7882], ["Br", "4d", 0, 0.2363, 0.7284]], "relaxed_in": "r²SCAN+rVV10", "before_relaxation": {"source": "a calculated one from the Alexandria database", "space_group": "Amm2", "cell": {"a": 10.506, "b": 11.83, "c": 8.592}, "sites": [["Cs", "2a", 0, 0, 0], ["Cs", "8f", 0.274, 0.1961, 0.4857], ["As", "2b", 0.5, 0, 0.9453], ["S", "4c", 0.3297, 0, 0.0956], ["S", "4e", 0.5, 0.1494, 0.7929], ["Br", "4d", 0, 0.2402, 0.7374]]}}, "values": {"formation_energy_eV_per_atom": -1.342, "energy_above_hull_meV_per_atom": 86, "cohesive_energy_eV_per_atom": 3.19, "band_gap_eV": 2.53, "gap_is_direct": false, "least_direct_gap_eV": 2.56, "density_g_per_cm3": 3.5, "volume_Å3_per_atom": 40.66, "magnetic_order": "none", "dimensions_of_bonding": 3, "is_polar": true, "nearest_neighbours_Å": {"As–S": 2.17, "Cs–S": 3.37, "Cs–Br": 3.5}, "neighbours": {"Cs1": "4 Br (2 at 3.50 and 2 at 3.54 Å) and 2 S at 3.51 Å", "Cs2": "4 S at 3.37 to 3.80 Å and 2 Br at 3.56 and 3.60 Å", "As": "4 S (2 at 2.17 and 2 at 2.18 Å) [AsS₄ tetrahedron]", "S1": "1 As at 2.18 Å and 5 Cs (1 at 3.51, 2 at 3.76 and 2 at 3.80 Å)", "S2": "1 As at 2.17 Å and 4 Cs (2 at 3.37 and 2 at 3.53 Å)", "Br": "6 Cs at 3.50 to 3.60 Å"}, "lowest_mixture_of_other_formulas": [{"formula": "Cs3AsS4", "space_group": "Pnma", "share_of_atoms": 0.667, "formation_energy_eV_per_atom": -1.112, "structure_is_from": "Alexandria"}, {"formula": "CsBr", "space_group": "Pm-3m", "share_of_atoms": 0.333, "formation_energy_eV_per_atom": -2.06, "structure_is_from": "the Materials Project"}], "energy_above_that_mixture_meV_per_atom": 86}, "notes_on_the_results": {"notes": ["The formation energy is relative to bcc Cs, grey As, orthorhombic S₈ and solid Br₂.", "No moments survive from a start with parallel spins.", "The band gap is indirect, from the zone-boundary point k = (0, 0.5, 0.5) to the zone-boundary point k = (0, 1, 0). The least direct gap lies at the zone-boundary point k = (0, 1, 0). Here k is in the reciprocal axes of the conventional cell."], "on_the_method": {"known_error": "On compounds with a large volume per atom in our tests, it missed measured formation enthalpies by 0.06 eV per atom and volumes by 1.7% on average. Its competing phases and elements may have used any of our builds. Put on one zero, their energies agreed within 0.13 meV per atom in nine of ten, but about one magnetic run in fifty ended in another state."}}, "run_times": {"relaxation_and_ground_state": ["The learned potential PET-MAD, first guess at the structure, which DFT may not use (12 atoms): 9 s on 4 vCPUs (AMD EPYC).", "r²SCAN+rVV10 single point (12 atoms, 24 k-points, spin-polarised): 41 s on 4 vCPUs (Intel Xeon).", "r²SCAN+rVV10 relaxation, 2 runs (12 atoms): 13 s (96 k-points, 2 steps) and 19 s (24 k-points, 6 steps) on 16 vCPUs (Intel Xeon).", "r²SCAN+rVV10 single point with band energies, 2 runs (12 atoms, 24 k-points): 13 s (bands at 40 k-points) and 15 s (bands at 45 k-points) on 16 vCPUs (Intel Xeon).", "Together these used 19 vCPU-minutes."]}}